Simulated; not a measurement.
{"formula": "Ca2MgSb2", "space_group": "Cmc2_1", "property": "Pockels effect", "method": {"name": "r²SCAN perturbation theory for χ⁽²⁾, the Raman tensors and the Born charges, and r²SCAN+rVV10 finite displacements for the vibrations at Γ, in a clamped cell at 0 K and at low optical frequency", "program": "The DFT code, with our own scripts for combining those by Veithen, Gonze and Ghosez's formula", "known_error": "In our tests on three crystals whose gaps in r²SCAN are under 1.5 eV, CdSe's r was 0.9 times the measured one, GaAs's 1.4 times, and CuCl's had the wrong sign."}, "notes": ["r is in Voigt's notation, with x, y and z along a, b and c. Symmetry gives the entries that aren't listed, and all change sign in the inverted crystal.", "Each largest value is over all polarisations of the light and directions of the field. The field's sense, which isn't given, is the one that makes r positive, and its parts' signs follow that.", "A field E changes the refractive index n by −n³rE/2.", "A direction in square brackets is a lattice vector's.", "The values leave out spin–orbit coupling.", "The remaining notes are on the crystal's structure and ground state.", "Without spin–orbit coupling, a narrow gap in r²SCAN+rVV10 of a compound of Sb, Te, Hg or Tl can be too wide as well as too narrow.", "With spin–orbit coupling a gap in r²SCAN+rVV10 is usually too narrow, so it needn't be nearer the real one than the gap without."], "values": {"largest_r_pm_per_V": 2.43, "largest_n3r_pm_per_V": 69.2, "largest_n3r_over_the_permittivity_along_the_field_pm_per_V": 3.72, "of_the_largest_r": {"light_polarised": "along [011]", "field": "at θ = 18° from z and φ = 90° from x", "electrons_part_pm_per_V": 0.77, "ions_part_pm_per_V": 1.66, "clamped_permittivity_along_the_field": 18.7, "vibrations_that_give_most": [{"frequency_cm-1": 80, "part_pm_per_V": 1.49, "kinetic_energy": "78% on Sb and 19% on Ca"}, {"frequency_cm-1": 116, "part_pm_per_V": 0.57, "kinetic_energy": "87% on Sb"}, {"frequency_cm-1": 167, "part_pm_per_V": -0.36, "kinetic_energy": "79% on Ca and 14% on Sb"}]}, "of_the_largest_n3r_over_the_permittivity": {"light_polarised": "at θ = 62° from z and φ = 90° from x", "field": "at θ = 28° from z and φ = 90° from x", "refractive_index": 3.049, "r_pm_per_V": 2.41, "electrons_part_pm_per_V": 0.83, "ions_part_pm_per_V": 1.59, "clamped_permittivity_along_the_field": 18.4, "vibrations_that_give_most": [{"frequency_cm-1": 80, "part_pm_per_V": 1.43, "kinetic_energy": "78% on Sb and 19% on Ca"}, {"frequency_cm-1": 116, "part_pm_per_V": 0.49, "kinetic_energy": "87% on Sb"}]}, "r_pm_per_V": {"r23": 2.4, "r33": 1.85, "r51": -1.02, "r42": 1.01, "r13": 0.76}, "electrons_parts_pm_per_V": {"r23": 0.7, "r33": 0.3, "r51": -0.73, "r42": 0.73, "r13": -0.71}, "ions_parts_pm_per_V": {"r23": 1.7, "r33": 1.54, "r51": -0.29, "r42": 0.29, "r13": 1.47}, "refractive_indices_for_light_polarised": {"along a": 3.048, "along b": 3.06, "along c": 3.009}}, "structure": {"cell": {"a": 4.631, "b": 17.309, "c": 7.39}, "sites": [["Ca", "4a", 0, 0.0254, 0], ["Ca", "4a", 0, 0.1987, 0.3209], ["Mg", "4a", 0, 0.4013, 0.1663], ["Sb", "4a", 0, 0.177, 0.767], ["Sb", "4a", 0, 0.4349, 0.7834]], "relaxed_in": "r²SCAN+rVV10", "starting_structure": "a calculated one from the Open Quantum Materials Database"}, "ground_state": {"method": "r²SCAN+rVV10", "program": "dft", "energy_above_hull_meV_per_atom": 0, "magnetic_order": "none"}, "notes_on_the_results": {"notes": ["The electrons' response keeps r²SCAN's own gap, which is about 0.9 eV on its k-mesh, though a mesh can miss the band edges. The cell is clamped, as above its acoustic resonances, so the part that a piezoelectric strain adds is left out.", "The product n³r is largest for about the same light and field as r."]}, "run_times": {"this_property": ["r²SCAN DFPT Raman tensors and χ⁽²⁾ with their ground state (10 atoms, 75 k-points, 486-point k-mesh for the density and further k-points of its own for the field's response): 16 min on 16 vCPUs (Intel Xeon).", "r²SCAN+rVV10 finite-difference Γ-point phonons with their ground state (10 atoms, 120 k-points): 2.1 min on 16 vCPUs (AMD EPYC).", "r²SCAN DFPT permittivity and Born charges with their ground state (10 atoms, 120 k-points, 630-point k-mesh for the density and further k-points of its own for the field's response): 2.0 min on 16 vCPUs (AMD EPYC).", "Together these used 5.5 vCPU-hours."]}}